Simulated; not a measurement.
{"formula": "Ca2Zn4In3Al", "space_group": "P-4m2", "property": "optical response and colour of a metal", "method": {"name": "r²SCAN", "program": "dft", "known_error": "In our tests on 21 metals, its reflectance near 633 nm missed the measured one by 4 percentage points in the median, but by 19 to 28 in copper, TiN and AuAl₂, and in an earlier test by 38 in VN."}, "notes": ["The spectrum is that of independent particles, without local fields or spin–orbit coupling. The free electrons' damping isn't calculated, but taken as 0.1 eV. The transitions between bands are smeared by 0.1 eV, and their lifetimes, which would smooth peaks and dips, are left out.", "A reflectance is a flat surface's at normal incidence, and the colour is that of its mirror reflection in daylight. They and ε are means over polarisations. The film is free-standing and has that mean ε, and the sunlight is AM1.5G. The sphere is far smaller than the wavelength, and a value for a range is a mean over photon energy. The dip is the lowest clear local minimum from 390 to 750 nm, and its place is only rough.", "The lowest plasmon is taken as the first energy at which ε₁ rises through zero with an ε₂ under 2, or under 5 if that zero is sharp. The strongest peak of energy loss can lie far higher. Over 8 eV ε₁ often grazes zero, so the plasmon can be many eV wide, and another zero could have counted. Its energy hasn't been tested against measurement."], "values": {"unscreened_plasma_energy_of_free_electrons_eV": 5.93, "least_unscreened_plasma_energy_over_polarisations_eV": 5.39, "polarisation_of_plasmon_and_onset": "across c", "lowest_plasmon_eV": 11.89, "interband_onset_eV": null, "reflectance_percent": {"450 nm": 57, "550 nm": 60, "633 nm": 59, "650 nm": 58}, "permittivity_at_633_nm": {"ε1": -0.51, "ε2": 28}, "dip_in_reflectance": {"wavelength_nm": 480, "reflectance_percent": 54}, "interband_ε2": {"0.5 eV": 24, "0.75 eV": 22, "1 eV": 15, "1.25 eV": 13, "1.5 eV": 16, "2 eV": 27, "3 eV": 18, "5 eV": 4.3}, "plasmonic_quality_−ε1/ε2_at_633_nm": 0.02, "colour_CIELAB": {"L*": 82, "a*": 1, "b*": 3, "C*": 3}, "sunlight_absorbed_by_an_opaque_piece_percent": 38, "daylight_through_a_10_nm_film_percent": 20, "width_of_hyperbolic_range_eV": 0.0, "absorption_of_a_small_sphere_in_water_um2_per_um3": {"400 to 700 nm": 13, "700 to 1350 nm": 6.8}, "mean_interband_ε2_from_800_to_2500_nm": 17}, "structure": {"cell": {"a": 4.287, "c": 11.758}, "sites": [["Ca", "2g", 0, 0.5, 0.2562], ["Zn", "1a", 0, 0, 0], ["Zn", "1b", 0.5, 0.5, 0], ["Zn", "2g", 0, 0.5, 0.6379], ["In", "1c", 0.5, 0.5, 0.5], ["In", "2g", 0, 0.5, 0.8601], ["Al", "1d", 0, 0, 0.5]], "relaxed_in": "r²SCAN", "starting_structure": "a calculated one from the Alexandria database"}, "ground_state": {"method": "r²SCAN", "program": "dft", "energy_above_hull_meV_per_atom": 75, "magnetic_order": "none"}, "notes_on_the_results": {"notes": ["The free electrons' plasma energy is 5.93 eV (6.2 across c and 5.4 along c). The plasmon is given for light polarised across c, where the crystal conducts best. That polarisation's ε₁ first rises through zero at 1.56 eV, but with an ε₂ of 18 that is too damped to count as a plasmon. The lowest zero that is sharp, or has little loss, is the plasmon at 11.89 eV.", "Up to 8 eV, the mean ε₂ of the transitions between bands has a local peak of 28 at 2.0 eV. For light polarised across c, the ε₂ of the transitions between bands is already over 1 at 0.3 eV, the lowest energy that is looked at, so no onset is given. A clear window, in which it stays under 1 just above the plasmon, is looked for only where the plasmon lies under 5 eV.", "At 633 nm, by axis, ε is −2.1 + 28i across c and 2.8 + 27i along c. Depending on the polarisation, it reflects 61% across c and 57% along c, a contrast of 4 points.", "Between 0.5 and 5 eV, a small sphere of it in water absorbs with its most prominent peak at 1.27 eV, where its cross-section for each volume is 8.9 μm² per μm³ and ε is −0.71 + 11i for the polarisation that absorbs most. By 5 eV that cross-section has risen further, to 95. The sphere's plasmon needs ε₁ near −3.5 and a small ε₂.", "From 1.29 eV to 1.56 eV, ε₁ is negative for one polarisation and positive for another, and that is the widest of several such stretches. But to count as hyperbolic it has to be larger in size than ε₂ in both, and no such range is 0.05 eV wide. Within that stretch it comes nearest at 1.35 eV, where ε is −5.3 + 18i across c and 3.7 + 12i along c."]}, "run_times": {"this_property": ["r²SCAN single point with independent-particle optics (10 atoms, 294 k-points, 147-point k-mesh for the optics, 129 bands, k·p interpolation between the k-points): 88 s on 4 vCPUs (AMD EPYC)."]}}